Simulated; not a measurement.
{"formula": "CoSe", "space_group": "P4/nmm", "property": "optical response and colour of a metal", "method": {"name": "r²SCAN+rVV10", "program": "dft", "known_error": "In our tests on 21 metals, its reflectance near 633 nm missed the measured one by 4 percentage points in the median, but by 19 to 28 in copper, TiN and AuAl₂, and in an earlier test by 38 in VN."}, "notes": ["The spectrum is that of independent particles, without local fields or spin–orbit coupling. The free electrons' damping isn't calculated, but taken as 0.1 eV. The transitions between bands are smeared by 0.1 eV, and their lifetimes, which would smooth peaks and dips, are left out.", "A reflectance is a flat surface's at normal incidence, and the colour is that of its mirror reflection in daylight. They and ε are means over polarisations. The film is free-standing and has that mean ε, and the sunlight is AM1.5G. The sphere is far smaller than the wavelength, and a value for a range is a mean over photon energy. The dip is the lowest clear local minimum from 390 to 750 nm, and its place is only rough.", "These are the figures of the magnetic order that is given, and can change much with that order. The plasma energy and colour can be far off if the moments are false. Local fields would change ε most for light polarised perpendicular to its layers.", "The lowest plasmon is taken as the first energy at which ε₁ rises through zero with an ε₂ under 2, or under 5 if that zero is sharp. The strongest peak of energy loss can lie far higher.", "The remaining notes are on the crystal's structure and ground state.", "Without a U, r²SCAN+rVV10 can turn an insulating sulfide or selenide with moments into a metal, as r²SCAN did GaV₄S₈ in our tests, though most such metals had no gap in HSE06 either.", "r²SCAN+rVV10 can give a metal moments that are too large, or that the real one lacks, and can choose the wrong order.", "r²SCAN puts the magnetic metals Cr, Fe and Co too low in energy beside many of their compounds, so this crystal's energy above the hull may be too high."], "caution": "The crystal's structure or ground state is in some doubt; see the notes after the results.", "values": {"unscreened_plasma_energy_of_free_electrons_eV": 2.16, "polarisation_of_plasmon_and_onset": "across c", "lowest_plasmon_eV": 4.25, "interband_onset_eV": null, "width_of_clear_window_above_plasmon_eV": 0.0, "reflectance_percent": {"450 nm": 38, "550 nm": 37, "633 nm": 40, "650 nm": 42}, "permittivity_at_633_nm": {"ε1": 0.88, "ε2": 11}, "dip_in_reflectance": {"wavelength_nm": 500, "reflectance_percent": 33}, "interband_ε2": {"0.5 eV": 32, "0.75 eV": 16, "1 eV": 10, "1.25 eV": 16, "1.5 eV": 17, "2 eV": 10, "3 eV": 9.1, "5 eV": 5.3}, "colour_CIELAB": {"L*": 67, "a*": 4, "b*": -1, "C*": 4}, "sunlight_absorbed_by_an_opaque_piece_percent": 57, "daylight_through_a_10_nm_film_percent": 41, "width_of_hyperbolic_range_eV": null, "absorption_of_a_small_sphere_in_water_um2_per_um3": {"400 to 700 nm": 17, "700 to 1350 nm": 6.9}, "mean_interband_ε2_from_800_to_2500_nm": 17}, "structure": {"origin_choice": 2, "cell": {"a": 3.672, "c": 5.452}, "sites": [["Co", "2a", 0.75, 0.25, 0], ["Se", "2c", 0.25, 0.25, 0.2668]], "relaxed_in": "r²SCAN+rVV10", "starting_structure": "a calculated one from the Open Quantum Materials Database"}, "ground_state": {"method": "r²SCAN+rVV10", "program": "dft", "energy_above_hull_meV_per_atom": 106, "magnetic_order": "antiferromagnetic"}, "notes_on_the_results": {"notes": ["The free electrons' plasma energy is 2.16 eV (2.4 across c and 1.7 along c). The plasmon is given for light polarised across c, where the crystal conducts best. That polarisation's ε₁ first rises through zero at 0.87 eV, but with an ε₂ of 14 that is too damped to count as a plasmon. The lowest zero that is sharp, or has little loss, is the plasmon at 4.25 eV. By axis, the lowest plasmons are: 4.25 eV (a zero at 0.87 eV is too damped) across c and 5.98 eV (a zero at 0.86 eV is too damped) along c.", "Up to 8 eV, the mean ε₂ of the transitions between bands has local peaks of 19 at 1.4 eV and 6.6 at 5.6 eV. For light polarised across c, the ε₂ of the transitions between bands is already over 1 at 0.3 eV, the lowest energy that is looked at, so no onset is given. It is over 1 at the plasmon, so no clear window, in which it would stay under 1, opens there.", "At 633 nm, by axis, ε is −0.08 + 14i across c and 2.8 + 4.8i along c. Depending on the polarisation, the reflectance runs from 23 to 50%, a contrast of 27 points.", "Between 0.5 and 5 eV, a small sphere of it in water absorbs with its most prominent peak at 3.88 eV, where its cross-section for each volume is 57 μm² per μm³ and ε is −1.6 + 2.6i for the polarisation that absorbs most. The sphere's plasmon needs ε₁ near −3.5 and a small ε₂.", "From 2.60 eV to 4.44 eV, ε₁ is negative for one polarisation and positive for another, and that is the widest of several such stretches. But to count as hyperbolic it has to be larger in size than ε₂ in both, and no such range is 0.05 eV wide. Within that stretch it comes nearest at 3.12 eV, where ε is −3.3 + 8.4i across c and 3.7 + 2.6i along c.", "The order of its spins splits polarisations that the structure makes alike, so its contrast between polarisations and any hyperbolic range may owe something to that order, and aren't given as values.", "The remaining notes are on the crystal's structure and ground state.", "Another structure of this formula, one built by analogy with a form of MnSe, in space group F-43m, lies 73 meV per atom below the crystal.", "Another structure of this formula, one from the Materials Project in space group P6_3/mmc, lies 39 meV per atom below the crystal."]}, "run_times": {"this_property": ["r²SCAN+rVV10 single point with independent-particle optics (8 atoms, 600 k-points, 64 empty bands, spin-polarised): 16 min on 16 vCPUs (AMD EPYC)."]}}